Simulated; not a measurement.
{"formula": "C6H4CuN2O10", "space_group": "C2/c", "property": "electric field gradients and quadrupole couplings", "method": {"name": "r²SCAN+U+rVV10 (U = 3 eV on Cu)", "program": "dft", "known_error": "In our tests on 74 crystals, none a known magnet or with a U, 83 quadrupole couplings lay typically 10% from the measured ones, but small ones can be far off, and in four salts with nearly degenerate d orbitals Fe's Mössbauer splittings were mostly 1.6 to 3 times too large."}, "notes": ["The gradients are for atoms at rest. Vzz is the tensor's principal value of largest size. A coupling is the size of eQVzz/h, for the isotope's tabulated quadrupole moment Q (Stone, IAEA, INDC(NDS)-0833, 2021). A site's number counts its element's sites in the structure's order.", "The gradients are those of the magnetic state, whose order, uneven filling of the orbitals or slight distortion can give a site a gradient or an asymmetry that the structure's symmetry forbids. Where it makes a site's atoms differ, the largest is given. An NQR line leaves out the hyperfine field of that order, which would split it.", "Our tests had no ²H, and no ¹⁴N in a molecule. Where water or a CH₃, NH₃ or NH₄ group turns, a measured coupling is an average, and can be far smaller.", "The remaining notes are on the crystal's structure and ground state.", "In our tests on ten oxides and oxychlorides of divalent Cu, the gap in r²SCAN with a U missed measured ones by 0.4 eV on average, and was from 1.0 too narrow to 0.4 too wide.", "r²SCAN+U+rVV10 can choose the wrong magnetic order, or give one to a crystal that really has none."], "caution": "The crystal's structure or ground state is in some doubt; see the notes after the results.", "values": {"sites": {"Cu": {"Vzz_1e21_V_per_m2": -24.1, "asymmetry": 0.04, "Vzz_axis": "at 88° to its shortest bond (to O)", "isotope": "63Cu", "quadrupole_coupling_size_MHz": 128, "highest_NQR_line_MHz": 64.2}, "C1": {"Vzz_1e21_V_per_m2": 3.81, "asymmetry": 0.41}, "C2": {"Vzz_1e21_V_per_m2": 3.89, "asymmetry": 0.28}, "C3": {"Vzz_1e21_V_per_m2": 3.19, "asymmetry": 0.21}, "O1": {"Vzz_1e21_V_per_m2": -13.9, "asymmetry": 0.66, "isotope": "17O", "quadrupole_coupling_size_MHz": 8.59, "highest_NQR_line_MHz": 2.41}, "O2": {"Vzz_1e21_V_per_m2": -12.3, "asymmetry": 0.48, "isotope": "17O", "quadrupole_coupling_size_MHz": 7.63, "highest_NQR_line_MHz": 2.2}, "O3": {"Vzz_1e21_V_per_m2": -22.1, "asymmetry": 0.75, "isotope": "17O", "quadrupole_coupling_size_MHz": 13.7, "highest_NQR_line_MHz": 3.78}, "O4": {"Vzz_1e21_V_per_m2": -14.7, "asymmetry": 0.2, "isotope": "17O", "quadrupole_coupling_size_MHz": 9.09, "highest_NQR_line_MHz": 2.7}, "O5": {"Vzz_1e21_V_per_m2": -22.4, "asymmetry": 0.63, "isotope": "17O", "quadrupole_coupling_size_MHz": 13.9, "highest_NQR_line_MHz": 3.91}, "N": {"Vzz_1e21_V_per_m2": -1.94, "asymmetry": 0.65, "isotope": "14N", "quadrupole_coupling_size_MHz": 0.96, "highest_NQR_line_MHz": 0.875}, "H1": {"Vzz_1e21_V_per_m2": 3.8, "asymmetry": 0.11, "isotope": "2H", "quadrupole_coupling_size_MHz": 0.262, "highest_NQR_line_MHz": 0.204}, "H2": {"Vzz_1e21_V_per_m2": 3.71, "asymmetry": 0.13, "isotope": "2H", "quadrupole_coupling_size_MHz": 0.256, "highest_NQR_line_MHz": 0.2}}}, "structure": {"cell": {"a": 16.261, "b": 6.489, "c": 9.53, "beta": 118.67}, "sites": [["Cu", "4e", 0, -0.0074, 0.25], ["C", "8f", 0.1529, 0.2285, 0.4642], ["C", "8f", 0.1879, 0.1484, 0.3505], ["C", "8f", 0.2171, 0.3219, 0.6082], ["O", "8f", 0.0559, 0.2277, 0.9119], ["O", "8f", 0.0686, 0.1975, 0.423], ["O", "8f", 0.1093, 0.4633, 0.6722], ["O", "8f", 0.129, 0.0575, 0.2293], ["O", "8f", 0.242, 0.3553, 0.8633], ["N", "8f", 0.1874, 0.3832, 0.7211], ["H", "8f", 0.0074, 0.3169, 0.9104], ["H", "8f", 0.092, 0.1784, 0.0216]], "relaxed_in": "r²SCAN+U+rVV10 (U = 3 eV on Cu)", "starting_structure": "a measured one from the Crystallography Open Database"}, "ground_state": {"method": "r²SCAN+U+rVV10", "program": "dft", "energy_above_hull_meV_per_atom": 459, "magnetic_order": "ferromagnetic", "kind_of_order_is_decided_in_this_method": false}, "notes_on_the_results": {"notes": ["By Löwdin's projections, Cu's d orbitals hold 9.22 electrons, and dxy + dx²−y² − (dxz + dyz)/2 − dz² is −0.73, with z along the axis of Vzz. These counts move charge from anions to cations, so they compare only between sites with like neighbours, and to about 0.03 electron. A positive imbalance makes Vzz more positive, but uneven p orbitals, which aren't counted, often outweigh it.", "The remaining notes are on the crystal's structure and ground state.", "Its volume ends 6% smaller than in the measured structure from which it began. The calculation leaves out thermal and zero-point expansion.", "The lowest calculated mixture of competing phases rests on the fitted energy of Cu, with which that metal's compounds are usually off by 0.1 eV for each of its atoms, and seldom by over 0.3. Alloys and other metal-rich compounds of Cu are left out in r²SCAN+U+rVV10, and one of them might lower the mixture.", "The magnetic order is undecided, since the lowest states are too close to rank with confidence.", "The electrons with a U may settle in several states, and this is the lowest that a search found in this cell."]}, "run_times": {"this_property": ["r²SCAN+U+rVV10 single point with electric field gradients (46 atoms, 96 k-points, spin-polarised): 2.6 min on 16 vCPUs (Intel Xeon).", "r²SCAN+U+rVV10 single point (46 atoms, 96 k-points, spin-polarised): 2.5 min on 16 vCPUs (Intel Xeon).", "Together these used 82 vCPU-minutes."]}}